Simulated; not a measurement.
{"formula": "NaLi(NO3)2", "space_group": "C2/c", "property": "Bader charges", "method": {"name": "r²SCAN, with Bader's analysis of the density", "program": "our DFT code", "known_error": "In our tests on over 100 crystals, our DFT code's and VASP's mean charges of an element differed by 0.01 e in the median, and by about 0.3 e at most, in perchlorates, where our DFT code's match a calculation with all the electrons."}, "notes": ["A Bader charge is not an oxidation state: in a salt it's usually smaller, and in an alloy it also counts how the atoms share the space.", "Our own script averages the atoms' charges, and gives any maximum of the density on a bond between two like atoms of a non-metal or metalloid to those atoms.", "The remaining notes are on the crystal's structure and ground state.", "The gap in r²SCAN is typically 20 to 30% too narrow, by our tests."], "values": {"mean_charges_e": {"Na": 0.9, "Li": 0.93, "N": 0.91, "O": -0.61}, "mean_basin_volumes_Å3": {"Na": 8.3, "Li": 3.6, "N": 5.7, "O": 14.8}}, "structure": {"cell": {"a": 8.09, "b": 9.611, "c": 5.961, "beta": 105.04}, "sites": [["Na", "4e", 0, 0.1261, 0.25], ["Li", "4e", 0, 0.5959, 0.25], ["N", "8f", 0.2507, 0.3566, 0.243], ["O", "8f", 0.1175, 0.4119, 0.118], ["O", "8f", 0.1357, 0.0696, 0.6335], ["O", "8f", 0.2333, 0.2732, 0.7543]], "relaxed_in": "r²SCAN", "starting_structure": "a calculated one from the Alexandria database"}, "ground_state": {"method": "r²SCAN", "program": "our DFT code", "energy_above_hull_meV_per_atom": 30, "magnetic_order": "none"}, "run_times": {"this_property": ["Our DFT code, r²SCAN single point with Bader charges (20 atoms, 200 k-points): 5 s on 16 vCPUs (AMD EPYC)."]}}